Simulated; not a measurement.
{"formula": "BiGaAl2O6", "space_group": "C2/c", "property": "orbital make-up of the electronic states", "method": {"name": "r²SCAN, with Löwdin's projections of the states", "program": "our DFT code", "known_error": "In our tests on 61 crystals, our DFT code and VASP agreed within 0.05 eV on a centre and 1 point on a share nine times in ten, but another choice of orbitals often changes a share by 10 to 60% of itself, and typically moves a centre by 0.1 eV, or by 0.3 for an early metal's d and 0.7 for a metal's p."}, "notes": ["Our DFT code projects the states on free atoms' orbitals, made orthogonal by Löwdin's method, and our own script averages over energy, so counts and shares are approximate.", "A shell's centre is the mean energy of the middle 80% of its filled states, over all its element's atoms, and its marks are the means around their 10% and 90% points. Its count includes its share of the bonds, so a formally empty shell has one too.", "What a shell has below the lowest energy that is counted, as in the 2s bands of N, O and F, is left out, so its count can be short.", "Energies are from the valence-band top, and states are counted down to −12 eV, or −17 for Bi 6s and Ga 4s. A shell may have gaps between its marks, so its centre is a mean and needn't be a level. Weight in a distant band can pull a mark far out, and the centre too.", "The shares of the highest filled and the lowest empty state are means over any states that are degenerate with them. Those within 0.3 eV can differ, since a flatter band nearby can outweigh that state.", "The rest of the states lies in shells that aren't named, such as most elements' outer s, or in no orbital, as between the atoms.", "These states are calculated without spin–orbit coupling, which would split Bi 6p.", "The remaining notes are on the crystal's structure and ground state.", "With spin–orbit coupling a gap in r²SCAN is usually too narrow, so it needn't be nearer the real one than the gap without."], "structure": {"cell": {"a": 8.661, "b": 10.683, "c": 6.055, "beta": 116.12}, "sites": [["Bi", "4e", 0, 0.1044, 0.25], ["Ga", "4e", 0, 0.7965, 0.25], ["Al", "8f", 0.1288, 0.4261, 0.1688], ["O", "8f", 0.1003, 0.2671, 0.059], ["O", "8f", 0.1199, 0.4514, 0.4595], ["O", "8f", 0.1317, 0.0782, 0.6875]], "relaxed_in": "r²SCAN", "starting_structure": "a calculated one from the Alexandria database"}, "values": {"filled_shells": {"Bi 6s": {"electrons_per_atom": 1.8, "centre_eV": -8.18, "lower_mark_eV": -9.8, "upper_mark_eV": -0.4}, "Bi 6p": {"electrons_per_atom": 1.2, "centre_eV": -3.77, "lower_mark_eV": -5.2, "upper_mark_eV": -2.0}, "Ga 4s": {"electrons_per_atom": 0.5, "centre_eV": -5.92, "lower_mark_eV": -6.7, "upper_mark_eV": -4.0}, "Ga 4p": {"electrons_per_atom": 0.7, "centre_eV": -3.76, "lower_mark_eV": -5.9, "upper_mark_eV": -1.9}, "Al 3p": {"electrons_per_atom": 0.7, "centre_eV": -3.81, "lower_mark_eV": -5.6, "upper_mark_eV": -1.8}, "O 2p": {"electrons_per_atom": 5.1, "centre_eV": -2.72, "lower_mark_eV": -5.5, "upper_mark_eV": -0.7}}, "shares_within_0.3_eV_of_the_valence_band_top_percent": {"O 2p": 82, "Bi 6s": 14, "Al 3p": 1, "the rest": 2}, "shares_within_0.3_eV_of_the_conduction_band_bottom_percent": {"Bi 6p": 66, "O 2p": 16, "Ga 4p": 5, "Al 3p": 1, "Ga 4s": 1, "the rest": 11}, "shares_of_the_highest_filled_state_percent": {"O 2p": 87, "Bi 6s": 11, "the rest": 2}, "shares_of_the_lowest_empty_state_percent": {"Bi 6p": 66, "O 2p": 14, "Ga 4p": 7, "Al 3p": 1, "the rest": 12}}, "ground_state": {"method": "r²SCAN", "program": "our DFT code", "energy_above_hull_meV_per_atom": 112, "magnetic_order": "none"}, "notes_on_the_results": {"notes": ["The remaining notes are on the crystal's structure and ground state.", "Without spin–orbit coupling, a wide gap in r²SCAN of an oxide of Bi is typically within about 10% of the measured edge of absorption."]}, "run_times": {"this_property": ["Our DFT code, r²SCAN single point with density of states (20 atoms, 80 k-points, 810-point k-mesh for the density of states): 34 s on 16 vCPUs (AMD EPYC)."]}}